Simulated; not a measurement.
{"formula": "ScInF4", "space_group": "C2/c", "property": "point defect", "of": {"defect": "Mg on Sc's site"}, "method": {"name": "r²SCAN supercell at one k-point, searched from several starting structures in PBEsol, corrected for its size, and set against HSE06's band edges", "program": "VASP 6.6.1, with our DFT code for the band edges and the permittivity, and pydefect 0.10.1 for the correction", "known_error": "Twenty-four acceptors' levels were 0.26 eV from measured ones on average, and mostly too deep; formation energies were 0.5 eV off for Schottky and Frenkel pairs, nearly all in halides, and a like calculation of neutral oxygen vacancies was 0.8 eV off."}, "notes": ["Charges from +1 to −1 were calculated, in a supercell of 60 atoms whose images lie 10.3 Å apart. There, at one mean-value k-point, away from Γ, VASP relaxed eight defect structures with PBEsol, and then, with r²SCAN, the best at each charge that the defect held. A relaxation stops, often at its first step in the second functional, once it is predicted to gain under 4 meV more in the first or 8 meV in the second, and that gain is counted. One that runs out of steps may have up to 50 meV left. The size correction (after Kumagai and Oba) uses a static permittivity of 13 to 39 by axis.", "Only the nearest neighbours are listed, so longer bonds may be left out.", "The remaining notes are on the crystal's structure and ground state.", "The gap of a halide in r²SCAN is typically 25 to 35% too narrow, by our tests."], "caution": "Some of these results are doubtful; see the notes after them.", "values": {"stable_charges": null, "transition_levels": null, "formation_energy_with_fermi_level_at_valence_band_top_eV": null, "formation_energy_with_fermi_level_in_mid_gap_eV": null}, "structure": {"cell": {"a": 13.426, "b": 5.235, "c": 5.733, "beta": 106.05}, "sites": [["Sc", "4c", 0.25, 0.25, 0], ["In", "4e", 0, 0.2521, 0.25], ["F", "8f", 0.1078, 0.1024, 0.9403], ["F", "8f", 0.2084, 0.4564, 0.6865]], "relaxed_in": "r²SCAN", "starting_structure": "a calculated one from the Alexandria database"}, "ground_state": {"method": "r²SCAN", "program": "our DFT code", "energy_above_hull_meV_per_atom": 16, "magnetic_order": "none"}, "notes_on_the_results": {"notes": ["The band edges are HSE06's, by our DFT code, 3.7 eV apart. Aligned by the mean electrostatic potential, HSE06's valence-band top lies 0.20 eV below r²SCAN's, and its conduction-band bottom 0.46 eV above r²SCAN's, whose gap is 3.00 eV with the supercell's settings. Unless it is said below, a deep level stays put while those edges move, so its depth changes by that edge's shift.", "The defect's levels aren't settled, since at a charge of +1 the whole cell rearranged. Started from the same rearrangement, the perfect supercell gains nothing that matters in PBEsol, so the rearrangement is the defect's own, and reaches too far for this cell.", "The study goes on without counting those runs of the defect, so none of the numbers below is settled. That leaves no calculated state at a charge of +1, though one there may be stable. It may lie far lower, so any formation energy below may be far too high, and any charge beyond those that were calculated is a guess. As the Fermi level rises through the gap, the defect's charge goes from 0 to −1. (0/−1) lies 0.97 eV above the valence-band top and 2.70 eV below the conduction-band bottom: its hole traps itself on a single In (one with 3 F neighbours). That comes from the closed shell's own orbital, counted from the band edge, which avoids the self-interaction that spreads such a carrier. This level moves with that edge, so HSE06's shift is no part of its depth.", "At a charge of −1, it has 6 F at 2.02 Å, where Sc had 6 F at 2.00 to 2.04 Å. At a charge of 0 the defect has the trapped hole. 62% of its orbital is on one In, with 7% on one F nearby. The In's 3 bonds to F, of 2.37 to 2.48 Å, shorten by between 0.24 and 0.30 Å. The In moves 0.34 Å relative to those neighbours.", "Formation energy, not settled: −0.56 eV with the Fermi level in mid-gap (0.30 eV at the valence-band top and −2.39 eV at the conduction-band bottom), under the conditions of growth that favour the defect most, with chemical potentials, counted from the elements at 0 K, of −4.01 eV for Mg and −5.78 eV for Sc, in equilibrium with elemental In, solid InF₂ from Alexandria, solid ScF₃ from the Materials Project and solid MgF₂ from the Materials Project. Where the energy is below zero, the defect would form until it had moved the Fermi level. These energies put the crystal 16 meV per atom above its competing phases of other formulas, which is within the functional's error, so it is taken as level with them, which narrows the chemical potentials' range or fixes them.", "At a charge of 0 the defect can capture an electron from the conduction-band bottom, which frees 2.70 eV. Its luminescence isn't settled, since its levels aren't, so these numbers are only for information. The atoms then move, by 5.0 amu^½ Å in mass-weighted distance, and give 1.29 eV to phonons, so the emission peaks at 1.41 eV. Of that relaxation, 0.47 eV is the correction for the cell's size, mostly for the ions' polarisation beyond it. The motion and its forces are only those within the cell. By the forces that set off that motion, the phonons' mean energy is 42 meV, and so the Huang–Rhys factor is 31. That makes the band 0.55 eV wide at half its height in the cold, and 0.67 eV at 300 K. The two states' parabolas cross 0.39 eV up, which is the classical barrier to capture without light. Any error in HSE06's gap passes into these energies.", "At a charge of +1 at least one starting structure didn't settle, or rearranged the whole cell, and is left out.", "These further numbers aren't settled. A state at a charge of +1 isn't counted, since the whole cell rearranged. If it is counted, then by r²SCAN's own states, at +1, 0 and −1, without the trapped one, (+1/−1) lies 0.46 eV above the valence-band top."]}, "run_times": {"this_property": ["Our DFT code, r²SCAN single point (12 atoms, 48 k-points): 6 s on 4 vCPUs (AMD EPYC).", "Our DFT code, HSE06 single point with band energies (12 atoms, 48 k-points, bands at 2 k-points): 67 s on 16 vCPUs (AMD EPYC).", "Our DFT code, r²SCAN single point with band energies (12 atoms, 100 k-points, bands at 4 k-points): 9 s on 4 vCPUs (AMD EPYC).", "Our DFT code, r²SCAN DFPT Γ-point phonons, permittivity and Born charges with their ground state (12 atoms, 75 k-points, further k-points of its own for the field's response): 51 s on 16 vCPUs (AMD EPYC).", "pydefect, finite-size charge corrections, 12 runs: 2 to 3 s each on 4 vCPUs (AMD EPYC), summing to 33 s.", "Its runs, timed or not, include those on the perfect crystal, and any on an element, but not those behind its hull of competing phases."]}}